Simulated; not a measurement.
{"formula": "SnSeS", "space_group": "Pmn2_1", "property": "refractive index and optical absorption", "method": {"name": "r²SCAN+rVV10 by independent particles, moved to HSE06's gap, without excitons, local fields, phonons or spin–orbit coupling", "program": "dft", "known_error": "In our tests on 54 crystals with direct gaps over 1.2 eV, it missed the refractive index measured below the gap by 3% on average, while Abbe numbers were about a quarter too high, and absorption near the edge was often only half the measured."}, "notes": ["Local fields would lower the index and the absorption most for light polarised perpendicular to its layers. In our tests on four layered semiconductors, that index less the one within the layers was 0.2 to 0.6 too high, so a large birefringence may be half the real one, and a small one many times too small or of the wrong sign.", "The onsets share the error of HSE06's gap. In our tests on 150 semiconductors to which it gave 1 to 4 eV, HSE06 missed the measured gap by 0.3 eV on average, and was up to about 1 eV too narrow in ionic ones."], "caution": "Some of these results are doubtful; see the notes after them.", "structure": {"cell": {"a": 3.747, "b": 6.474, "c": 12.253}, "sites": [["Sn", "2a", 0, 0.0751, 0.0003], ["Sn", "2a", 0, 0.4183, 0.5], ["Se", "2a", 0, 0.4114, 0.1304], ["Se", "2a", 0, 0.7552, 0.3696], ["S", "2a", 0, 0.0884, 0.6178], ["S", "2a", 0, 0.7459, 0.8824]], "relaxed_in": "r²SCAN+rVV10", "starting_structure": "a calculated one from the Open Quantum Materials Database"}, "values": {"refractive_index_at_long_wavelengths": 2.84, "electronic_permittivity": 8.09, "refractive_index_at_589_nm": 3.23, "refractive_index_at_589_nm_by_polarisation": {"along a": 3.23, "along b": 3.22, "along c": 3.25}, "birefringence_at_long_wavelengths": 0.096, "birefringence_at_589_nm": 0.036, "abbe_number": null, "onset_of_direct_absorption_at_1_per_μm_eV": 2.01, "onset_above_band_gap_eV": 0.65, "onset_of_direct_absorption_at_10_per_μm_eV": 2.57, "direct_absorption_at_589_nm_per_μm": 1.6, "efficiency_of_an_ideal_solar_cell_0.5_μm_thick_by_direct_absorption_percent": 16.5}, "ground_state": {"method": "r²SCAN+rVV10", "program": "dft", "energy_above_hull_meV_per_atom": 5, "magnetic_order": "none"}, "notes_on_the_results": {"notes": ["Every transition is moved up by 0.43 eV, which makes the least direct gap 1.57 eV, as in HSE06. The band gap in HSE06 is 1.37 eV, and without phonons nothing is absorbed between the two.", "The transition across r²SCAN+rVV10's least direct gap, at Γ, is weak: its Kane energy 2|p|²/m is 0.11 eV, as a mean over polarisations (0.00 along a, 0.00 along b and 0.34 along c). That is summed over the 2 transitions within about 0.03 eV of the lowest. The first transition at that point whose mean Kane energy is 1 eV or more lies 0.79 eV higher.", "Direct absorption that is under 1 per μm, but can still matter in a thick piece, begins at the least direct gap of 1.57 eV.", "Some polarisation reaches 1 per μm at 1.93 eV, and at 2.07 eV all of them do, a spread of 0.14 eV. By axis, it is first reached at 1.93 eV along a, 2.06 eV along b and 2.07 eV along c.", "Up to 9 eV, the mean ε₂, smoothed by 0.1 eV, has peaks of 5.3 at 3.4 eV, 14 at 4.6 eV and 13 at 6.1 eV.", "Light of 589 nm lies above the direct gap, so the index there is the real part of a complex one, which we haven't tested and which can change fast with the wavelength. The mean index rises by 0.3577 from 656 to 486 nm, for an Abbe number of 6.3, which doesn't count, since the crystal absorbs at or near those wavelengths.", "Sunlight (AM1.5G) offers 34.1 mA/cm² above the band gap of 1.37 eV, of which a film 500 nm thick on a mirror, with no reflection at its front, absorbs 17.0 by direct transitions. With only the radiative loss of a perfect absorber with that gap, a film's efficiency would be 16.5%.", "The remaining notes are on the crystal's structure and ground state.", "At its size, the gap in r²SCAN+rVV10 is typically 20 to 40% too narrow, by our tests, and can be under half the real one."]}, "run_times": {"this_property": ["HSE06 single point with band energies (12 atoms, 64 k-points, bands at 1 k-point): 30 s on 16 vCPUs (AMD EPYC).", "r²SCAN+rVV10 single point with independent-particle optics (12 atoms, 112 k-points, 56-point k-mesh for the optics, 127 bands, k·p interpolation between the k-points): 2.0 min on 4 vCPUs (Intel Xeon).", "r²SCAN+rVV10 single point with independent-particle optics (12 atoms, 112 k-points, 1 k-point for the optics, 19 empty bands): 73 s on 4 vCPUs (Intel Xeon).", "Together these used 21 vCPU-minutes."]}}